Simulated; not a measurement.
{"formula": "BaMo2O3(PO4)(P2O7)", "space_group": "Cc", "property": "a calculation that gave no result", "of": {"calculation": "a switching path"}, "method": {"name": "a switching path, for the crystal as relaxed in r²SCAN+U (U = 2.7 eV on Mo)", "program": "The DFT code for the ground state"}, "notes": ["The remaining notes are on the crystal's structure and ground state.", "The gap in r²SCAN+U may be too narrow, but a U on Mo or W can also open a gap in a crystal that is really a metal.", "r²SCAN+U can choose the wrong magnetic order, or give one to a crystal that really has none.", "A U can give moments to a compound with one d electron that really has none, as it does the metal SrVO₃, and VO₂, whose ions really pair."], "caution": "The crystal's structure or ground state is in some doubt; see the notes after the results.", "structure": {"cell": {"a": 13.123, "b": 9.698, "c": 8.673, "beta": 99.54}, "sites": [["Ba", "4a", -0.0013, 0.0434, -0.0025], ["Mo", "4a", 0.1529, 0.3326, 0.3436], ["Mo", "4a", 0.348, 0.1506, 0.1687], ["P", "4a", 0.0087, 0.4313, 0.0031], ["P", "4a", 0.2207, 0.1146, 0.8079], ["P", "4a", 0.2842, 0.3926, 0.6966], ["O", "4a", 0.0552, 0.3327, 0.1376], ["O", "4a", 0.0812, 0.2284, 0.439], ["O", "4a", 0.0913, 0.4945, 0.9192], ["O", "4a", 0.1135, 0.0629, 0.7481], ["O", "4a", 0.2225, 0.2758, 0.7703], ["O", "4a", 0.2284, 0.4773, 0.2275], ["O", "4a", 0.2327, 0.2062, 0.2717], ["O", "4a", 0.2352, 0.1093, 0.9882], ["O", "4a", 0.2699, 0.3644, 0.5184], ["O", "4a", 0.3095, 0.0498, 0.7436], ["O", "4a", 0.3829, 0.3087, 0.1152], ["O", "4a", 0.3976, 0.394, 0.7585], ["O", "4a", 0.4402, 0.1632, 0.3872], ["O", "4a", 0.4511, 0.046, 0.0705]], "relaxed_in": "r²SCAN+U (U = 2.7 eV on Mo)", "starting_structure": "a calculated one from the Materials Project"}, "ground_state": {"method": "r²SCAN+U", "program": "dft", "energy_above_hull_meV_per_atom": 0, "magnetic_order": "ferromagnetic", "kind_of_order_is_decided_in_this_method": false}, "notes_on_the_results": {"notes": ["The polarisation would be the change from a reference, a non-polar structure halfway to the reversed crystal, and each one that DFT was given couldn't be relaxed, or changed too far as it relaxed. The search found only far references, which take a large shear, or a shift of over 1.2 Å for some atom or 0.56 Å as a root mean square. A real crystal may well not switch by so long a route. Of five far references that were found, DFT was given only the two that a learned potential, PET-OMat, chose after relaxing each itself. No value here is the potential's.", "The remaining notes are on the crystal's structure and ground state.", "The magnetic order is undecided, since the lowest states are too close to rank with confidence.", "The gap depends on the order: in r²SCAN+U and on the same k-points, another state, with opposed spins and no net moment, has a gap that is 0.20 eV wider."]}, "run_times": {"this_calculation": ["The learned potential PET-OMat, screening of polarisation-switching paths (40 atoms, 5 paths): 93 s on 4 vCPUs (AMD EPYC).", "r²SCAN+U relaxation, 8 runs (40 atoms, spin-polarised): from 22 s (18 k-points, 2 steps) to 3.7 min (18 k-points, 32 steps) on 16 vCPUs (AMD EPYC), summing to 13 min.", "r²SCAN+U single point, 4 runs (40 atoms, spin-polarised): from 37 s (75 k-points) to 51 s (64 k-points) on 16 vCPUs (AMD EPYC), summing to 3.0 min.", "r²SCAN+U relaxation, unconverged (40 atoms, 18 k-points, spin-polarised, 30 steps): 2.9 min on 16 vCPUs (AMD EPYC).", "r²SCAN+U relaxation, with its SCF unconverged (40 atoms, 18 k-points, spin-polarised, 10 steps): 7.9 min on 16 vCPUs (AMD EPYC).", "r²SCAN+U relaxation, unconverged (40 atoms, 18 k-points, spin-polarised, 30 steps): 66 min on 16 vCPUs (AMD EPYC).", "Together these used 25 vCPU-hours."]}}